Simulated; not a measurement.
{"formula": "Ni9Zn2Sb", "space_group": "P4/mmm", "property": "magnetic moments under pressure", "method": {"name": "r²SCAN, from cells of slightly less and more volume with the shape and atoms relaxed, at 0 K", "program": "dft", "known_error": "In our tests of r²SCAN on three strongly magnetic metals, the net moment's fall with pressure was within 12% of the measured one in two of them, but three times too small in YFe₂, and in 29 crystals whose d ln m/d ln V was 1 or more, another meta-GGA found no magnetic order in half, and typically differed by a factor of two in the rest."}, "notes": ["The values leave out spin–orbit coupling.", "The remaining notes are on the crystal's structure and ground state.", "r²SCAN can give a metal moments that are too large, or that the real one lacks, and can choose the wrong order."], "caution": "The crystal's structure or ground state is in some doubt; see the notes after the results.", "structure": {"cell": {"a": 3.615, "c": 10.602}, "sites": [["Ni", "1a", 0, 0, 0], ["Ni", "2e", 0, 0.5, 0.5], ["Ni", "2g", 0, 0, 0.3375], ["Ni", "4i", 0, 0.5, 0.1772], ["Zn", "2h", 0.5, 0.5, 0.3399], ["Sb", "1c", 0.5, 0.5, 0]], "relaxed_in": "r²SCAN", "starting_structure": "a calculated one from the Alexandria database"}, "values": {"log_moment_slope_with_log_volume": 1.28, "hydrostatic_bulk_modulus_GPa": 190}, "ground_state": {"method": "r²SCAN", "program": "dft", "energy_above_hull_meV_per_atom": 21, "magnetic_order": "antiferromagnetic", "kind_of_order_is_decided_in_this_method": false}, "notes_on_the_results": {"notes": ["With 2% less and more volume (steps of 0.02 in ln V), and the shape and atoms relaxed, in the same magnetic order, the pressure changes by +3.98 and −3.61 GPa, which is a bulk modulus of 190 GPa. Each 1% of volume changes a by 0.32% and c by 0.36%.", "The integral of the spin density's size, which is 0.35 μB per atom, changes by −2.54% when squeezed and by +2.60% when stretched, so d ln m/d ln V is 1.28.", "The remaining notes are on the crystal's structure and ground state.", "The magnetic order is undecided, since the lowest states are too close to rank with confidence."]}, "run_times": {"this_property": ["r²SCAN relaxation in a fixed cell, 7 runs (24 atoms, 392 k-points, spin-polarised): from 56 s (1 step) to 2.3 min (3 steps) on 16 vCPUs, summing to 10 min."]}}